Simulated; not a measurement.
{"formula": "U3TaC4", "space_group": "P2/c", "property": "a calculation that gave no result", "of": {"calculation": "a search for hops corrected by DFT", "settings": {"ion": "C", "by": "interstitial", "directions": 1}}, "method": {"name": "a search for hops corrected by DFT, for the crystal as relaxed in r²SCAN", "program": "UPET 0.3.1, and the DFT code"}, "notes": ["The remaining notes are on the crystal's structure and ground state.", "A partly filled 5f shell has several states in r²SCAN, and a calculation can end in one that is up to 0.1 eV per atom above the lowest, with another gap and another ranking of the magnetic orders. In our tests, r²SCAN's volumes for metals with moments on uranium ran from 4% too small to 7% too large. In our tests against measurement, r²SCAN bound uranium's carbides too weakly, by 0.05 to 0.3 eV per atom, and most where they have least carbon.", "DFT can miss strong correlation in the 5f bands of uranium, so the real states at the Fermi level may be quite different.", "r²SCAN can give a metal moments that are too large, or that the real one lacks, and can choose the wrong order."], "caution": "The crystal's structure or ground state is in some doubt; see the notes after the results.", "structure": {"cell": {"a": 6.034, "b": 6.81, "c": 5.814, "beta": 108.97}, "sites": [["U", "2e", 0, 0.118, 0.25], ["U", "2e", 0, 0.6322, 0.25], ["U", "2f", 0.5, 0.374, 0.25], ["Ta", "2f", 0.5, 0.8817, 0.25], ["C", "4g", 0.2718, 0.3562, 0.5135], ["C", "4g", 0.2787, 0.1159, 0.0063]], "relaxed_in": "r²SCAN", "starting_structure": "a calculated one from the Alexandria database"}, "ground_state": {"method": "r²SCAN", "program": "dft", "energy_above_hull_meV_per_atom": 22, "magnetic_order": "ferromagnetic", "kind_of_order_is_decided_in_this_method": false}, "notes_on_the_results": {"notes": ["No barrier is given for interstitial C, since DFT didn't settle the saddle in 10 steps from the learned potential's structure. The search ran in the learned potential PET-OMat, in a supercell of 64 atoms that repeats every 9.7 Å, with the crystal's lattice held. The interstitial is neutral, since the crystal is a metal. As the potential relaxes it in this supercell, without DFT, the interstitial can rest in several forms. Form A is at (0.17, 0.45, 0.42), with 1 U at 2.06 Å and 1 C at 1.35 Å. Form B, which is 0.44 eV higher, is at (0.19, 0.11, 0.09), with 1 U at 2.09 Å and 1 C at 1.35 Å. Form C, which is 0.49 eV higher, is at (0.19, 0.63, 0.08), with 1 U at 2.08 Å and 1 C at 1.36 Å. Form D, which is 0.50 eV higher, is at (0.67, 0.37, 0.06), with 1 U at 2.07 Å and 1 C at 1.36 Å. Form E, which is 0.65 eV higher, is at (0.31, 0.70, 0.31), with 1 Ta at 2.12 Å, 3 U at 2.22 to 2.50 Å and 2 C at 1.52 Å. Form F, which is 0.73 eV higher, is at (0.21, 0.20, 0.72), with 1 Ta at 2.12 Å, 3 U at 2.20 to 2.56 Å and 2 C at 1.50 Å. Form G, which is 0.80 eV higher, is at (0.16, 0.38, 0.24), with 3 U at 2.17 Å and 1 C at 1.48 Å. Form H, which is 0.84 eV higher, is at (0.20, 0.12, 0.56), with 1 Ta at 2.10 Å, 3 U at 2.19 to 2.46 Å and 2 C at 1.51 Å. Energies are counted from the interstitial's lowest form, and the potential's values, in the same supercell, are in brackets. Those values, all of the potential's other figures below and the lengths of the hops come from structures that the potential relaxed and DFT didn't. The interstitial's hops calculated in r²SCAN are one from form A to form D, of 0.94 Å along ⟨111⟩, with its saddle at 0.93 eV (0.87); one from form C to form G, of 1.52 Å, at 1.16 eV (1.03); one from form A to form C, of 0.94 Å along ⟨111⟩, at 1.16 eV (1.03); one from form F to form G, in which 2 atoms move together, by 1.72 and 1.52 Å, at 1.25 eV (1.20); one from form D to form G, of 2.53 Å, at 1.28 eV (1.31); one from form D to form E, of 1.73 Å, at 1.43 eV (1.17); one from form E to form E, of 2.63 Å in the ac plane, at 1.50 eV (1.22); one from form D to form G, of 2.46 Å, at 1.55 eV (1.28). DFT's steps broke off before they had settled the saddle at 1.43 eV, so that energy is only the last step's, and is no result. The potential's own energies, on structures that it relaxed and DFT didn't, give 1.28 eV in this supercell. Taken as they stand, DFT's give a path along [101] at 1.50 eV. That figure comes from a run that broke down, so it is no result. The potential's own figures are also in doubt, since the interstitial's forms shift against each other by 0.27 eV between supercells of 64 and 320 atoms. Within one search, any second potential only recalculates the energies, with no atom moved, and its figures aren't given here.", "The remaining notes are on the crystal's structure and ground state.", "The ground state's moments on uranium are the spins alone, without the orbital moments that spin–orbit coupling brings. The real moments on uranium, and their order, may be quite different, and in many such metals they vanish.", "The magnetic order is undecided, since the lowest states are too close to rank with confidence."]}, "run_times": {"this_calculation": ["The learned potential PET-OMat, relaxations and nudged elastic bands for an interstitial's hops, then single points of the smaller cell in MACE-MPA-0 (65 atoms, at least 27 paths, minima and saddles relaxed again with 321 atoms): 3.4 h on 16 vCPUs (AMD EPYC).", "The learned potential PET-OMat, finite-difference Hessian to precondition DFT's steps, 9 runs (65 atoms): 29 to 40 s each on 4 vCPUs (Intel Xeon), summing to 5.3 min.", "r²SCAN single point, 35 runs (65 atoms, 60 k-points, spin-polarised): 4.9 to 26 min each on 16 vCPUs, summing to 7.4 h.", "Together these used 174 vCPU-hours."]}}